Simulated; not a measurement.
{"formula": "C4H12N12Na2O6", "space_group": "C2/m", "property": "electric field gradients and quadrupole couplings", "method": {"name": "r²SCAN+rVV10", "program": "dft", "known_error": "In our tests on 74 crystals, 83 quadrupole couplings of various elements lay typically 10% from the measured ones, and within 25% four times in five, though small ones can be far off."}, "notes": ["The gradients are for atoms at rest. Vzz is the tensor's principal value of largest size. A coupling is the size of eQVzz/h, for the isotope's tabulated quadrupole moment Q (Stone, IAEA, INDC(NDS)-0833, 2021). A site's number counts its element's sites in the structure's order.", "Our tests had no ²H, and no ¹⁴N in a molecule. Where water or a CH₃, NH₃ or NH₄ group turns, a measured coupling is an average, and can be far smaller.", "The remaining notes are on the crystal's structure and ground state.", "The gap in r²SCAN+rVV10 is typically 20 to 30% too narrow, by our tests."], "caution": "Some of these results are doubtful; see the notes after them.", "structure": {"cell": {"a": 6.698, "b": 14.141, "c": 7.087, "beta": 86.78}, "sites": [["Na", "4g", 0, 0.2484, 0], ["C", "4h", 0, 0.0907, 0.5], ["C", "4h", 0, 0.1929, 0.5], ["O", "4i", 0.3551, 0, 0.2473], ["O", "8j", 0.2537, 0.1326, 0.9742], ["N", "8j", 0.0239, 0.334, 0.589], ["N", "8j", 0.0412, 0.246, 0.6495], ["N", "8j", 0.0918, 0.046, 0.6383], ["H", "8j", 0.0843, 0.4436, 0.697], ["H", "8j", 0.2166, 0.1062, 0.8538], ["H", "8j", 0.2158, 0.4212, 0.9471]], "relaxed_in": "r²SCAN+rVV10", "starting_structure": "a calculated one from the Materials Cloud three-dimensional crystals database, as copied in the data set Massive Atomic Diversity"}, "values": {"sites": {"Na": {"Vzz_1e21_V_per_m2": 0.27, "asymmetry": 0.87, "Vzz_axis": "along c (towards a neighbouring N)", "isotope": "23Na", "quadrupole_coupling_size_MHz": 0.674, "highest_NQR_line_MHz": 0.377}, "C1": {"Vzz_1e21_V_per_m2": 2.51, "asymmetry": 0.64}, "C2": {"Vzz_1e21_V_per_m2": -0.82, "asymmetry": 0.82}, "O1": {"Vzz_1e21_V_per_m2": -13.0, "asymmetry": 0.76, "isotope": "17O", "quadrupole_coupling_size_MHz": 8.05, "highest_NQR_line_MHz": 2.21}, "O2": {"Vzz_1e21_V_per_m2": -14.3, "asymmetry": 0.78, "isotope": "17O", "quadrupole_coupling_size_MHz": 8.87, "highest_NQR_line_MHz": 2.43}, "N1": {"Vzz_1e21_V_per_m2": -8.34, "asymmetry": 0.56, "isotope": "14N", "quadrupole_coupling_size_MHz": 4.12, "highest_NQR_line_MHz": 3.67}, "N2": {"Vzz_1e21_V_per_m2": -8.63, "asymmetry": 0.32, "isotope": "14N", "quadrupole_coupling_size_MHz": 4.27, "highest_NQR_line_MHz": 3.54}, "N3": {"Vzz_1e21_V_per_m2": -10.9, "asymmetry": 0.16, "isotope": "14N", "quadrupole_coupling_size_MHz": 5.41, "highest_NQR_line_MHz": 4.27}, "H1": {"Vzz_1e21_V_per_m2": 3.13, "asymmetry": 0.15, "isotope": "2H", "quadrupole_coupling_size_MHz": 0.216, "highest_NQR_line_MHz": 0.171}, "H2": {"Vzz_1e21_V_per_m2": 3.66, "asymmetry": 0.13, "isotope": "2H", "quadrupole_coupling_size_MHz": 0.253, "highest_NQR_line_MHz": 0.198}, "H3": {"Vzz_1e21_V_per_m2": 3.81, "asymmetry": 0.14, "isotope": "2H", "quadrupole_coupling_size_MHz": 0.263, "highest_NQR_line_MHz": 0.207}}}, "ground_state": {"method": "r²SCAN+rVV10", "program": "dft", "energy_above_hull_meV_per_atom": 233, "magnetic_order": "none"}, "notes_on_the_results": {"notes": ["Where the asymmetry is near 1, Vzz's sign and axis say little."]}, "run_times": {"this_property": ["r²SCAN+rVV10 single point with electric field gradients (36 atoms, 135 k-points): 14 s on 16 vCPUs (AMD EPYC)."]}}